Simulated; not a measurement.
{"formula": "Sr6Zn2In", "space_group": "Immm", "property": "relaxed structure and formation energy", "method": {"name": "r²SCAN", "program": "dft", "known_error": "On alloys and other crystals with few anions or none in our tests, it missed measured formation enthalpies by 0.05 eV per atom and volumes by 1.5% on average. Its competing phases and elements may have used any of our builds. Put on one zero, their energies agreed within 0.13 meV per atom in nine of ten, but about one magnetic run in fifty ended in another state."}, "notes": ["A learned potential took the relaxation's first steps, and DFT finished it. No distortion of lower symmetry was looked for, except any that an order of spins or orbitals brings, so the crystal may be unstable against one.", "The hull is built from a list of measured and predicted phases of these elements, in the same method. Most of those were relaxed by a learned potential and then loosely by DFT, which in a few left the potential's cell as it was.", "The states at the Fermi level are averaged over about 0.1 eV.", "A label such as Sr1 counts that element's sites, in the structure's order.", "The formation energy is relative to fcc Sr (ferromagnetic in r²SCAN, unlike the real metal; the moments lower that metal by about 8 meV per Sr atom), hcp Zn and tetragonal In.", "Our list of phases has no other structure of this formula, so none was compared.", "r²SCAN can give a metal moments that are too large, or that the real one lacks, and can choose the wrong order."], "values": {"formation_energy_eV_per_atom": -0.221, "energy_above_hull_meV_per_atom": 21, "cohesive_energy_eV_per_atom": 2.01, "band_gap_eV": 0.0, "states_at_fermi_level_per_eV_per_atom": 0.63, "unenhanced_sommerfeld_coefficient_mJ_per_K2_per_mol_of_atoms": 1.49, "density_g_per_cm3": 3.68, "volume_Å3_per_atom": 38.71, "magnetic_order": "ferromagnetic", "kind_of_order_is_decided_in_this_method": true, "net_moment_μB_per_formula_unit": 0.08, "dimensions_of_bonding": 3, "is_polar": false, "nearest_neighbours_Å": {"Zn–Zn": 2.55, "Sr–Zn": 3.3, "Sr–In": 3.55}, "neighbours": {"Sr1": "2 Zn at 3.30 and 3.91 Å, 2 In at 3.55 and 3.59 Å and 9 Sr at 4.04 to 4.19 Å", "Sr2": "3 Zn (1 at 3.31 and 2 at 3.39 Å), 8 Sr at 3.83 to 4.21 Å and 1 In at 3.84 Å", "Sr3": "3 Zn (2 at 3.35 and 1 at 3.41 Å), 1 In at 3.57 Å and 7 Sr at 3.97 to 4.21 Å", "Zn1": "8 Sr (2 at 3.30, 4 at 3.39 and 2 at 3.41 Å)", "Zn2": "1 Zn at 2.55 Å and 8 Sr (2 at 3.31, 4 at 3.35 and 2 at 3.91 Å)", "In1": "8 Sr (4 at 3.59 and 4 at 3.84 Å)", "In2": "8 Sr (4 at 3.55 and 4 at 3.57 Å)"}, "shortest_distances_of_other_pairs_Å": {"Zn–In": 3.68}, "lowest_mixture_of_other_formulas": [{"formula": "SrZn", "space_group": "Pnma", "share_of_atoms": 0.444, "formation_energy_eV_per_atom": -0.201, "structure_is_from": "the Materials Project"}, {"formula": "Sr28In11", "space_group": "Imm2", "share_of_atoms": 0.394, "formation_energy_eV_per_atom": -0.388, "structure_is_from": "the Materials Project"}, {"formula": "Sr", "share_of_atoms": 0.162}], "energy_above_that_mixture_meV_per_atom": 21}, "structure": {"cell": {"a": 10.672, "b": 11.231, "c": 11.626}, "sites": [["Sr", "8l", 0, 0.3157, 0.248], ["Sr", "8m", 0.1887, 0, 0.1648], ["Sr", "8n", 0.2777, 0.3233, 0], ["Zn", "4g", 0, 0.1728, 0], ["Zn", "4i", 0, 0, 0.3903], ["In", "2b", 0, 0.5, 0.5], ["In", "2d", 0.5, 0, 0.5]], "relaxed_in": "r²SCAN", "before_relaxation": {"source": "a calculated one from the Alexandria database", "space_group": "Immm", "cell": {"a": 10.684, "b": 11.283, "c": 11.595}, "sites": [["Sr", "8l", 0, 0.3124, 0.2483], ["Sr", "8m", 0.1952, 0, 0.1673], ["Sr", "8n", 0.2745, 0.3219, 0], ["Zn", "4g", 0, 0.166, 0], ["Zn", "4i", 0, 0, 0.3871], ["In", "2b", 0, 0.5, 0.5], ["In", "2d", 0.5, 0, 0.5]]}}, "notes_on_the_results": {"notes": ["The relaxed crystal is itself among the listed phases, one from Alexandria."]}, "run_times": {"relaxation_and_ground_state": ["The learned potential PET-MAD, first guess at the structure, which DFT may not use (18 atoms): 15 s on 4 vCPUs (AMD EPYC).", "r²SCAN single point (18 atoms, 16 k-points, spin-polarised): 96 s on 4 vCPUs (AMD EPYC).", "r²SCAN single point, 11 runs (light settings): from 8 s (18 atoms, 72 k-points) to 2.2 min (72 atoms, 16 k-points, spin-polarised) on 16 vCPUs (AMD EPYC), summing to 11 min.", "r²SCAN relaxation, 8 runs (spin-polarised): from 55 s (18 atoms, 5×5×5 k-mesh, 2 steps) to 9.6 min (72 atoms, 48 k-points, 3 steps) on 16 vCPUs (AMD EPYC), summing to 31 min.", "r²SCAN single point with band energies (18 atoms, 192 k-points, bands at 70 k-points, spin-polarised): 1.9 min on 16 vCPUs (AMD EPYC).", "Together these used 12 vCPU-hours."]}}